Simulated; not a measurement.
{"formula": "La9AlSn2", "space_group": "P4/mmm", "property": "magnetic moments under pressure", "method": {"name": "r²SCAN, from cells of slightly less and more volume with the shape and atoms relaxed, at 0 K", "program": "dft", "known_error": "In our tests of r²SCAN on three strongly magnetic metals, the net moment's fall with pressure was within 12% of the measured one in two of them, but three times too small in YFe₂, and in 29 crystals whose d ln m/d ln V was 1 or more, another meta-GGA found no magnetic order in half, and typically differed by a factor of two in the rest."}, "notes": ["The values leave out spin–orbit coupling."], "caution": "The crystal's structure or ground state is in some doubt; see the notes after the results.", "structure": {"cell": {"a": 5.032, "c": 15.082}, "sites": [["La", "1a", 0, 0, 0], ["La", "2e", 0, 0.5, 0.5], ["La", "2g", 0, 0, 0.3315], ["La", "4i", 0, 0.5, 0.1641], ["Al", "1c", 0.5, 0.5, 0], ["Sn", "2h", 0.5, 0.5, 0.332]], "relaxed_in": "r²SCAN", "starting_structure": "a calculated one from the Alexandria database"}, "values": {"log_moment_slope_with_log_volume": 10.1, "hydrostatic_bulk_modulus_GPa": 42.0}, "ground_state": {"method": "r²SCAN", "program": "dft", "energy_above_hull_meV_per_atom": 13, "magnetic_order": "ferromagnetic", "kind_of_order_is_decided_in_this_method": false}, "notes_on_the_results": {"notes": ["With 2% less and more volume (steps of 0.02 in ln V), and the shape and atoms relaxed, in the same magnetic order, the pressure changes by +0.88 and −0.80 GPa, which is a bulk modulus of 42.0 GPa. Each 1% of volume changes a by 0.34% and c by 0.32%.", "The integral of the spin density's size, which is 0.15 μB per atom, changes by −17.10% when squeezed and by +23.16% when stretched, so d ln m/d ln V is 10.06. The net moment changes by −0.278 and +0.375 μB per formula unit.", "The remaining notes are on the crystal's structure and ground state.", "The magnetic order is undecided, since the lowest states are too close to rank with confidence. DFT often gives a metal weak moments that the real one lacks, so this one's may not be real."]}, "run_times": {"this_property": ["r²SCAN relaxation in a fixed cell, 5 runs (12 atoms, 256 k-points, spin-polarised): from 46 s to 2.5 min (both of those: 2 steps) on 16 vCPUs (Intel Xeon), summing to 9.3 min."]}}